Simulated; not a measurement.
{"step": "Co(acac)3* → Co(CH3C(O)CHC(CH2)O)(acac)2* + H*", "covered_by": "Cl*, 8 in the cell, or 5.4 a nm²", "abbreviations": {"acac": "acetylacetonate, C5H7O2"}, "face": "CoSi₂(111)", "about": "Part of a network of reactions for the thermal atomic layer deposition of CoSi2 on itself. The slab was cut from the crystal at rev-vdW-DF2's lattice (a = 5.349 Å), and is 10.7 Å thick, with its lowest 50% of atoms held and Si outermost. In rev-vdW-DF2 it had the lowest surface energy of 18 endings of 9 low-index faces that aren't polar, each in its smallest cell, at chemical potentials midway between those of the film's equilibria with its two neighbouring solids. In rev-vdW-DF2's tests of this slab with Cl, CO and an adatom, a finer k-mesh than the energies' moved an energy of adsorption by up to 0.02 eV (1.6%), a wider cell (where the site was the same) by 0.01 eV (1.2%), and more held layers by 0.09 eV (7.5%), where the percentages are of those energies' mean size.", "method": "Plane-wave PAW DFT in our DFT code. rev-vdW-DF2 made the structures and vibrations, from starts that learned potentials proposed, and r²SCAN+rVV10, optB88-vdW and RPBE are single points on those structures. optB88-vdW is close kin to rev-vdW-DF2, so their agreement shows little. RPBE has no dispersion, so it binds large fragments too weakly, to the slab and to each other. A star marks what is adsorbed. Energies are electronic, with no zero-point energy unless they say so. PET-MAD ran with D3 dispersion. The slab is Co48Si96, with its lowest 72 atoms held, in a cell of 1.49 nm² by 32.5 Å, with a dipole correction. Its k-mesh is 2×2 shifted for structures and 3×3 shifted for energies, which are extrapolated from a Gaussian smearing of 0.2 eV. Each energy had a search for lower electronic states. rev-vdW-DF2's also tested for a magnet, and the other methods have spin only where it found one. In a bond or a structure the slab's atoms are marked (s) and the layer's (l), and z is from the slab's highest atom under the layer alone. Atoms count as bonded within 1.22 times the sum of their covalent radii plus 0.1 Å, and hollows of different stacking aren't told apart. Wavenumbers are with the slab held still, so by the reduced mass the stretch of a bond to one of its atoms is too low, by up to about half where that atom is much the lighter. The layer is held still too, so the stretch of a heavy atom's bond to one of its light atoms can be several times too low. The layer's copies are spectators, and whatever the equation names is added to them. Every structure has that same count, which stay whole on the slab but are arranged anew, and its energy is taken against the layer alone, as its own search arranged it, which needn't be the lowest way. What is added can squeeze the spectators into the rest of a small cell, which can cost more than on a wide face at this coverage. Only a metal atom that is added, bare or in a complex, may bond to spectators, and not if one of its ligands is their like. Any other bond to one counts as another species, and so as another step. Whether such a layer would form, or last at a process's temperature, isn't tested here. Each reactant and product is at its lowest found, in a cell of its own with the whole layer. But Co(acac)3* was sought by landing the free molecule, so a lower form may lie behind a barrier. A path may pass through such a form, and the values still count from the given one.", "the_layer_alone_in_rev-vdW-DF2": {"copies_by_their_bonds": {"Cl to 1 Co and 1 Si": 7, "Cl to 1 Si": 1}}, "search": "The learned potential PET-MAD began 18 scans and 40 guesses with the bonds half made, tried tops in 112 further arrangements of the spectators, and refined the lowest. Another search began from a low pose of Co(acac)3* that DFT had relaxed. DFT tried only the lowest few paths, and a lower one may exist. Moves between sites, of the spectators too, are taken to be faster than the step.", "known_errors": ["Against 15 barriers of small molecules on Ru, Rh, Ir and NiAl, derived from measurements (three are those of functionals that match molecular beams, one of them RPBE), the mean absolute error was 0.41 eV (46% of the mean size) in rev-vdW-DF2, 0.50 (55%) in r²SCAN+rVV10, 0.35 (39%) in optB88-vdW and 0.16 (18%) in RPBE. On average rev-vdW-DF2 put the 7 from the gas 0.56 eV (77%) too low, the 5 splittings on the surface 0.29 eV (31%) too low and the 3 recombinations 0.28 eV (22%) too high. In rev-vdW-DF2, 29 differences between them of over 0.2 eV (0.87 on average) were 58% off, and 86% had the right sign. So rev-vdW-DF2 missed our pass mark (0.2 eV and 25%, with differences under 50% off and 85% right in sign). RPBE met it. Trends between faces are barely tested. No measured case had a halogen, a precursor or a large ligand, or was on Mo or a silicide.", "In all 26 whole reactions that were checked against tabulated enthalpies (of metal halides, carbonyls and RuO₄), all four methods put the way from the gaseous precursor to the film too far uphill, by a mean 1.6 to 1.9 eV a molecule (47% to 57% of the mean size). Their spread doesn't show this error, and how it's shared among the steps is unknown.", "That check is of clean faces. Among spectators only two values were checked, water's binding among O on Ru and CO's barrier to burning among O on Rh (with 0.44 of a layer, against the measured 0.5), and the mean absolute error was 0.18 eV (20% of the mean size) in rev-vdW-DF2, 0.33 (37%) in r²SCAN+rVV10, 0.18 (21%) in optB88-vdW and 0.27 (30%) in RPBE. These are too few for a pass.", "A lower arrangement may exist. A fragment that is no step's reactant has seldom had such a start.", "Of 161 random states and tops on covered faces, a search twice as long from another seed found one lower by over 0.1 eV for 29 (18%), by 1.12 eV at most, and only a higher one for 25. It found one for 1 of the 2 that had none.", "In 14 random cases with no spin in the narrower cells, VASP's r²SCAN+rVV10 gave the saddles' heights over their two ends within 0.008 eV of this program's on average (1.0% of their mean size), and 0.04 eV at worst."], "outcome": "The top is a saddle that was converged on DFT's forces, with a negative curvature along its mode. DFT relaxations from its two sides gave the structures before and after it. Those could stop at 0.05 eV/Å, so either may be a shelf and no true minimum.", "top_above_the_reactants_eV": {"covered": {"rev-vdW-DF2": 0.94, "r²SCAN+rVV10": 0.9, "optB88-vdW": 1.01, "RPBE": 0.98, "range": "0.11 eV, 11% of their mean size (0.11 eV without RPBE)"}, "clean": {"rev-vdW-DF2": 0.94, "r²SCAN+rVV10": 0.87, "optB88-vdW": 1.05, "RPBE": 0.96}}, "top_above_the_free_molecule_eV": {"covered": {"rev-vdW-DF2": -0.12, "r²SCAN+rVV10": -0.17, "optB88-vdW": -0.42, "RPBE": 3.09, "range": "3.51 eV, 369% of their mean size (0.30 eV without RPBE)", "signs": "differ, but only by RPBE's"}, "clean": {"rev-vdW-DF2": 0.01, "r²SCAN+rVV10": -0.4, "optB88-vdW": -0.03, "RPBE": 2.49}}, "rise_of_the_top_from_the_clean_face_eV": {"rev-vdW-DF2": -0.13, "r²SCAN+rVV10": 0.23, "optB88-vdW": -0.39, "RPBE": 0.6, "range": "0.99 eV, 293% of their mean size (0.62 eV without RPBE)", "signs": "differ"}, "rates": {"about": "By transition-state theory, at kT/h over the highest in free energy of the top and the two sides, with no tunnelling, diffusion or count of equivalent paths. Where two fragments meet, a constant is per site, and is to be multiplied by both coverages. The adsorbate's atoms vibrate harmonically on a rigid slab, with imaginary modes and those under 50 cm⁻¹ raised to that, which understates the entropy of what is loosely bound. They leave out the layer's own vibrations and the entropy of its arrangements. The products apart have no energy here, so no rise to them is counted.", "°C": [200, 300, 400], "forward": {"rev-vdW-DF2_zero_point_change_to_the_top_eV": -0.15, "rev-vdW-DF2_prefactor_over_the_top_at_300_°C_per_s": "5.8e+12", "log10_rate_constant_per_s": {"rev-vdW-DF2": [4.2, 5.8, 6.9], "r²SCAN+rVV10": [4.6, 6.1, 7.1], "optB88-vdW": [3.5, 5.1, 6.3], "RPBE": [3.8, 5.4, 6.6], "range": [1.1, 1.0, 0.8], "range_without_RPBE": [1.1, 1.0, 0.8]}}, "from_the_gas": {"about": "Of an ideal gas that is trapped at every collision, and then either leaves or takes this step, on 15 sites a nm². It assumes a free way to where the path begins, which may be a ready hole in the layer, so the real chance may be orders of magnitude lower.", "collisions_per_site_and_s_at_10_Pa": [4300.0, 3900.0, 3600.0], "log10_chance_per_collision_if_the_way_in_is_free": {"rev-vdW-DF2": [-6.5, -6.8, -7.0], "r²SCAN+rVV10": [-5.9, -6.4, -6.7], "optB88-vdW": [-3.2, -4.2, -4.8], "RPBE": [-40.7, -35.1, -31.1], "range": [37.5, 30.9, 26.3], "range_without_RPBE": [3.3, 2.6, 2.2]}}}, "in_rev-vdW-DF2": {"apart": {"Co(acac)3*": "C to 1 Si; C to 1 Co; O to 1 Si"}, "along_the_path": {"before": {"eV_against_the_top_on_the_structures_mesh": -0.94, "parting_C25–H27_Å": 1.11, "bonded": "C to 1 Si; C to 1 Co; O to 1 Si"}, "top": {"eV_against_the_top_on_the_structures_mesh": 0.0, "parting_C25–H27_Å": 1.62, "bonded": "C to 1 Si (×2); C to 1 Co; H to 1 Si; O to 1 Si"}, "after": {"eV_against_the_top_on_the_structures_mesh": -1.5, "parting_C25–H27_Å": 2.68, "bonded": "C to 1 Si (×2); C to 1 Co; H to 1 Co; O to 1 Si"}}, "at_the_top": {"bonds_to_the_slab_Å": {"C22–Si(s)": [1.98], "C24–Co(s)": [2.08], "C25–Si(s)": [2.2], "H27–Si(s)": [1.58], "O29–Si(s)": [1.77]}, "own_bonds_Å": {"C2–C6": 1.51, "Co1–O7": 1.88, "C6–O7": 1.28, "C6–C8": 1.4, "C8–C10": 1.4, "C10–C11": 1.51, "Co1–O15": 1.89, "C10–O15": 1.28, "C16–C20": 1.5, "Co1–O21": 1.92, "C20–O21": 1.25, "C20–C22": 1.47, "C22–C24": 1.52, "C24–C25": 1.49, "Co1–O29": 1.99, "C24–O29": 1.47, "C30–C34": 1.5, "Co1–O35": 1.87, "C34–O35": 1.29, "C34–C36": 1.4, "C36–C38": 1.4, "C38–C39": 1.5, "Co1–O43": 1.88, "C38–O43": 1.28}, "bader_charge_e": -1.33, "bader_charges_e": {"Co1": 1.42, "C2": 0.02, "C6": 0.75, "O7": -1.07, "C8": -0.05, "C10": 0.74, "C11": 0.02, "O15": -1.04, "C16": 0.01, "C20": 0.85, "O21": -1.07, "C22": -0.53, "C24": 0.26, "C25": -0.22, "O29": -1.2, "C30": 0.01, "C34": 0.72, "O35": -1.05, "C36": -0.05, "C38": 0.74, "C39": 0.0, "O43": -1.06}, "work_function_eV": {"the_layer_alone": 5.09, "with_it": 3.9}, "wavenumbers_cm-1": "1239i 32 40 51 64 67 73 75 80 87 91 103 106 119 125 147 158 166 174 198 207 216 231 239 245 257 261 271 282 299 306 325 354 372 382 387 426 434 456 459 466 504 534 536 543 628 634 641 648 653 656 664 679 694 709 753 761 776 846 881 928 936 939 940 947 952 978 992 1001 1003 1008 1008 1010 1016 1018 1019 1025 1066 1135 1173 1179 1183 1266 1271 1330 1333 1340 1342 1345 1346 1378 1388 1394 1400 1404 1415 1419 1421 1424 1425 1426 1438 1452 1504 1509 1526 1547 1555 1834 2886 2933 2941 2941 2949 2958 2970 2982 3002 3011 3015 3020 3051 3051 3054 3061 3072 3091 3104 3118", "to_the_nearest_spectators_Å": ["H23–Cl(l) 2.49", "H26–Cl(l) 2.58", "H19–Cl(l) 2.64"], "structure_Å": "Co1 0.00 0.00 3.56; C2 2.15 -3.09 5.31; H3 1.57 -3.95 4.94; H4 3.03 -3.00 4.65; H5 2.48 -3.29 6.33; C6 1.32 -1.84 5.21; O7 0.86 -1.60 4.05; C8 1.11 -1.04 6.34; H9 1.54 -1.36 7.29; C10 0.34 0.13 6.33; C11 0.08 0.88 7.62; H12 0.64 0.46 8.46; H13 -0.99 0.86 7.85; H14 0.36 1.94 7.48; O15 -0.22 0.66 5.31; C16 -3.67 -2.10 3.58; H17 -4.13 -1.33 4.21; H18 -3.47 -3.00 4.19; H19 -4.34 -2.40 2.77; C20 -2.35 -1.61 3.05; O21 -1.72 -0.81 3.77; C22 -1.88 -2.19 1.78; H23 -2.11 -3.27 1.85; C24 -0.43 -2.01 1.37; C25 0.41 -3.14 1.85; H26 1.48 -2.92 1.96; H27 0.09 -4.52 1.07; H28 0.04 -3.73 2.70; O29 0.09 -0.67 1.69; C30 3.22 2.48 4.18; H31 3.59 3.37 3.66; H32 3.14 2.73 5.25; H33 3.94 1.66 4.08; C34 1.86 2.06 3.69; O35 1.70 0.79 3.57; C36 0.88 3.04 3.47; H37 1.16 4.08 3.57; C38 -0.45 2.73 3.15; C39 -1.46 3.83 3.00; H40 -2.14 3.81 3.87; H41 -2.10 3.65 2.11; H42 -0.99 4.81 2.92; O43 -0.92 1.54 3.01; Si(s) -2.68 -1.96 -0.02; Co(s) -0.45 -1.94 -0.71; Si(s) 0.65 -3.81 -0.23; Si(s) 0.50 -0.01 0.10; Cl(l) -2.56 -5.70 2.14; Cl(l) 3.41 -4.59 1.59; Cl(l) -6.02 -4.32 2.09"}}, "notes": ["In RPBE the reactant lies above the free molecule at this structure, so barriers and rates from that state mean little there."], "doubts": ["The barrier to getting through the layer from the gas has no estimate here, and may be what limits this step."], "run_times": ["a search for a fragment's layers with the learned potential PET-MAD (168 atoms): 7,749 s on 16 vCPUs (AMD EPYC).", "anneals by molecular dynamics, and relaxations with a learned potential, and not DFT (152 atoms): 114 s on one shared H100.", "relaxations with a learned potential, and not DFT (152 atoms): 2 s on one shared H100.", "rev-vdW-DF2 relaxation of a slab in our DFT code, 4 runs (152 atoms): 108 to 217 s each on 16 vCPUs (AMD EPYC, Intel Xeon).", "rev-vdW-DF2 single point on a slab in our DFT code, with a search for lower electronic states, 3 runs (152 atoms): 64 to 1,199 s each on 16 vCPUs (AMD EPYC, Intel Xeon).", "a search for a fragment's poses with the learned potential PET-MAD (187 atoms): 3,023 s on 16 vCPUs (AMD EPYC).", "a search for a step's saddles with the learned potential PET-MAD, 3 runs (187 to 195 atoms): 2,496 to 7,008 s each on 16 vCPUs (AMD EPYC, Intel Xeon).", "a search for a fragment's poses among spectators with the learned potential PET-MAD (195 atoms): 1,145 s on 16 vCPUs (AMD EPYC).", "rev-vdW-DF2 search for a saddle and its ends in our DFT code, with the learned potential PET-MAD choosing the steps, 2 runs (195 atoms): 2,365 to 3,292 s each on 16 vCPUs (AMD EPYC, Intel Xeon).", "r²SCAN+rVV10 single point on a slab in our DFT code, with a search for lower electronic states, 2 runs (152 to 195 atoms): 418 to 794 s each on 16 vCPUs (AMD EPYC, Intel Xeon).", "optB88-vdW single point on a slab in our DFT code, with a search for lower electronic states, 2 runs (152 to 195 atoms): 128 to 235 s each on 16 vCPUs (AMD EPYC, Intel Xeon).", "RPBE single point on a slab in our DFT code, with a search for lower electronic states, 2 runs (152 to 195 atoms): 98 to 160 s each on 16 vCPUs (AMD EPYC, Intel Xeon).", "a run of our DFT code that needed more memory (195 atoms): 1,164 s on 16 vCPUs (Intel Xeon).", "rev-vdW-DF2 single point on a slab in our DFT code, with a search for lower electronic states (195 atoms): 429 s on 32 vCPUs (AMD EPYC).", "rev-vdW-DF2 force constants of an adsorbate by finite differences in our DFT code, 8 runs (195 atoms): 1,497 to 3,875 s each on 16 vCPUs (Intel Xeon)."]}